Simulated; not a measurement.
{"formula": "Ba2Pt6BAs", "space_group": "R-3m", "property": "electric field gradients and quadrupole couplings", "method": {"name": "r²SCAN", "program": "dft", "known_error": "In our tests on 74 crystals, 83 quadrupole couplings of various elements lay typically 10% from the measured ones, and within 25% four times in five, though small ones can be far off."}, "notes": ["The gradients are for atoms at rest. Vzz is the tensor's principal value of largest size. A coupling is the size of eQVzz/h, for the isotope's tabulated quadrupole moment Q (Stone, IAEA, INDC(NDS)-0833, 2021).", "Spin–orbit coupling is left out, which can move the gradients at and beside Pt. In our tests it moved some heavy elements' by next to nothing, and Bi's in Bi₂Se₃ by over half."], "caution": "Some of these results are doubtful; see the notes after them.", "structure": {"cell": {"a": 6.272, "c": 17.265}, "sites": [["Ba", "6c", 0, 0, 0.2121], ["Pt", "18h", 0.148, 0.852, 0.6137], ["B", "3a", 0, 0, 0], ["As", "3b", 0, 0, 0.5]], "relaxed_in": "r²SCAN", "starting_structure": "a calculated one from the Alexandria database"}, "values": {"sites": {"Ba": {"Vzz_1e21_V_per_m2": -6.22, "asymmetry": 0.0, "isotope": "137Ba", "quadrupole_coupling_size_MHz": 35.5, "highest_NQR_line_MHz": 17.7}, "Pt": {"Vzz_1e21_V_per_m2": null}, "B": {"Vzz_1e21_V_per_m2": 0.59, "asymmetry": 0.01, "isotope": "11B", "quadrupole_coupling_size_MHz": 0.581, "highest_NQR_line_MHz": 0.29}, "As": {"Vzz_1e21_V_per_m2": -3.13, "asymmetry": 0.0, "Vzz_axis": "along c", "isotope": "75As", "quadrupole_coupling_size_MHz": 23.5, "highest_NQR_line_MHz": 11.8}}}, "ground_state": {"method": "r²SCAN", "program": "dft", "energy_above_hull_meV_per_atom": 70, "magnetic_order": "none"}, "notes_on_the_results": {"notes": ["In 10²¹ V/m², Vzz comes out as −15.3 (asymmetry 0.73) at Pt. That isn't given as a value, since it's what is left of large parts that cancel, on which our codes have disagreed.", "By Löwdin's projections, As's p orbital along the axis of Vzz holds 1.24 electrons, and the two across it 1.18 each on average. These counts move charge from anions to cations, so they compare only between sites with like neighbours, and to about 0.03 electron. In our tests an imbalance of under 0.2 electron followed the gradient poorly.", "At Ba and B, a coarser mesh of k-points may change the gradient by up to a quarter, or by 0.04 × 10²¹ V/m² where it is small.", "The remaining notes are on the crystal's structure and ground state.", "The crystal's relaxation began in space group C2/m with 10 atoms in the primitive cell, and ended within 0.03 Å of the higher symmetry of space group R-3m."]}, "run_times": {"this_property": ["r²SCAN single point with electric field gradients, 2 runs (10 atoms): 21 s (10×10×10 k-mesh) and 41 s (2,028 k-points) on 16 vCPUs (AMD EPYC).", "r²SCAN single point (10 atoms, 448 k-points): 22 s on 16 vCPUs (AMD EPYC).", "Together these used 22 vCPU-minutes."]}}